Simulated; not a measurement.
{"formula": "Rb2Rh(NO3)5·H2O", "space_group": "P-1", "property": "band gap under pressure", "method": {"name": "r²SCAN, from cells of slightly less and more volume with the shape and atoms relaxed, at 0 K", "program": "dft", "known_error": "In our tests of r²SCAN on nine mostly stiff crystals without moments, the gap's dE/d ln V was on average 1.0 eV from the measured one and its dE/dP 7 meV per GPa, though a soft crystal's error per GPa can be many times that."}, "notes": ["The remaining notes are on the crystal's structure and ground state.", "In our tests on compounds of Rh, Ir, Pd, Pt or Au with oxygen or a halogen, the gap in r²SCAN was typically 30 to 50% narrower than HSE06's, which may itself be too wide."], "caution": "Some of these results are doubtful; see the notes after them.", "structure": {"cell": {"a": 7.293, "b": 8.622, "c": 11.991, "alpha": 80.48, "beta": 72.89, "gamma": 74.61}, "sites": [["Rb", "2i", 0.0185, 0.1844, 0.3068], ["Rb", "2i", 0.4593, 0.2762, 0.9041], ["Rh", "1a", 0, 0, 0], ["Rh", "1h", 0.5, 0.5, 0.5], ["N", "2i", 0.0112, 0.1944, 0.7709], ["N", "2i", 0.125, 0.6598, 0.9431], ["N", "2i", 0.313, 0.4476, 0.3245], ["N", "2i", 0.3677, 0.8496, 0.4373], ["N", "2i", 0.4056, 0.9075, 0.8461], ["H", "2i", 0.1849, 0.4208, 0.5454], ["H", "2i", 0.2339, 0.3809, 0.6674], ["O", "2i", 0.0154, 0.2077, 0.0525], ["O", "2i", 0.0346, 0.7742, 0.3223], ["O", "2i", 0.0732, 0.91, 0.1531], ["O", "2i", 0.1173, 0.5586, 0.8843], ["O", "2i", 0.1281, 0.2543, 0.7957], ["O", "2i", 0.2069, 0.3782, 0.4072], ["O", "2i", 0.2316, 0.4641, 0.6004], ["O", "2i", 0.25, 0.9776, 0.4627], ["O", "2i", 0.2518, 0.6428, 0.9948], ["O", "2i", 0.2952, 0.9757, 0.9423], ["O", "2i", 0.303, 0.461, 0.2235], ["O", "2i", 0.3302, 0.8748, 0.7775], ["O", "2i", 0.3628, 0.7323, 0.5233], ["O", "2i", 0.4165, 0.1174, 0.1649], ["O", "2i", 0.4425, 0.5132, 0.343], ["O", "2i", 0.4849, 0.8256, 0.3418]], "relaxed_in": "r²SCAN", "starting_structure": "a calculated one from the Materials Cloud three-dimensional crystals database, as copied in the data set Massive Atomic Diversity"}, "values": {"gap_slope_with_pressure_meV_per_GPa": 33.4, "gap_slope_with_log_volume_eV": -0.49, "least_direct_gap_slope_with_log_volume_eV": -0.29, "hydrostatic_bulk_modulus_GPa": 14.7}, "ground_state": {"method": "r²SCAN", "program": "dft", "energy_above_hull_meV_per_atom": 0, "band_gap_eV": 3.0, "magnetic_order": "none"}, "notes_on_the_results": {"notes": ["With 2% less and more volume (steps of 0.02 in ln V), and the shape and atoms relaxed, the pressure changes by +0.31 and −0.28 GPa, which is a bulk modulus of 14.7 GPa. Each 1% of volume changes a by 0.26%, b by 0.26% and c by 0.55%, and the angles too.", "The r²SCAN gap changes by +9 meV when squeezed and by −11 meV when stretched, so dE/d ln V is −0.49 eV and dE/dP is 33.4 meV per GPa.", "The least direct gap changes by +5 meV when squeezed and by −7 meV when stretched, so its dE/d ln V is −0.29 eV and its dE/dP is 20.0 meV per GPa.", "A slope of under 1 eV in the volume is within the method's error, so even its sign is unsure."]}, "run_times": {"this_property": ["r²SCAN relaxation in a fixed cell, 11 runs (52 atoms, 60 k-points): from 90 s (5 steps) to 6.1 min (8 steps) on 16 vCPUs, summing to 32 min.", "r²SCAN single point with band energies, 3 runs (52 atoms, 18 k-points): from 43 s (bands at 36 k-points) to 52 s (bands at 38 k-points) on 16 vCPUs (Intel Xeon), summing to 2.3 min.", "Together these used 9.2 vCPU-hours."]}}